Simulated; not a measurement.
{"formula": "Sb2Te3", "space_group": "R-3m", "property": "relaxed structure and ground state", "method": {"name": "PBE", "program": "VASP 6.6.1", "in_general": "The crystal is relaxed with density functional theory in VASP, a plane-wave PAW code, using PBE, a GGA functional, with spin. DFT starts from a learned potential's guess (PET-MAD or PET-OMat) where that lies near the starting structure, and from the starting structure too where the guess goes far. A few collinear magnetic orders are tried wherever a moment survives, and the relaxation keeps the starting symmetry unless such an order lowers it. All this is at 0 K, for perfectly ordered crystals, without zero-point energy, spin–orbit coupling, a Hubbard U or long-range dispersion forces. VASP gives the energies, forces and stresses, and our own optimiser moves the atoms and the cell, with the stress corrected for the finite cutoff.", "caveats": ["Spin–orbit coupling, which is left out, may narrow or close this gap. In our tests on 257 tellurides, pooled over methods from PBE and r²SCAN to hybrids and G₀W₀, it took 0.2 eV off the gap in the median, and up to 0.6."]}, "structure": {"cell": {"a": 4.328, "c": 32.98}, "sites": [["Sb", "6c", 0, 0, 0.3939], ["Te", "3a", 0, 0, 0], ["Te", "6c", 0, 0, 0.2213]], "relaxed_in": "PBE", "starting_structure": "a measured one from the Crystallography Open Database", "before_relaxation": {"space_group": "R-3m", "cell": {"a": 4.264, "c": 30.458}, "sites": [["Sb", "6c", 0, 0, 0.3988], ["Te", "3a", 0, 0, 0], ["Te", "6c", 0, 0, 0.2128]]}}, "values": {"volume_Å3_per_atom": 35.67, "density_g_per_cm3": 5.83, "formation_energy_eV_per_atom": -0.118, "band_gap_eV": 0.42, "least_direct_gap_eV": 0.48, "magnetic_order": "none"}, "measured": ["Measured at 302 K: a = 4.264 Å and c = 30.458 Å (Anderson and Krause, Acta Crystallographica B, 1974; COD 9007590). The relaxed volume is 11.6% larger. In the measured cell, the relaxed fractional coordinates put every atom within 0.26 Å of its measured place."], "notes_on_the_results": {"notes": ["Relaxed Sb₂Te₃: space group R-3m, 5 atoms in the primitive cell, 35.67 Å³ per atom, 5.83 g/cm³", "Neighbours: Sb has 6 Te (3 at 3.02 and 3 at 3.20 Å) [SbTe₆ octahedron, angles 85 to 92°]. Te1 has 6 Sb at 3.20 Å. Te2 has 3 Sb at 3.02 Å.", "The strongest bonds, judged by their lengths, form layers, and the shortest contact between those is Te–Te at 4.39 Å.", "DFT ends in this structure both from the starting structure and from a learned potential's guess.", "Formation energy: −0.118 eV per atom, from rhombohedral Sb (space group R-3m) and trigonal Te (space group P3_121).", "Magnetism: no moments survive from a start with parallel spins.", "Band gap (PBE): 0.42 eV, indirect, from a point near k = (0.02, 0.16, 1.33) to Γ. The least direct gap is 0.48 eV, at Γ. Spin–orbit coupling, which is left out, may narrow or close this gap. In our tests on 257 tellurides, pooled over methods from PBE and r²SCAN to hybrids and G₀W₀, it took 0.2 eV off the gap in the median, and up to 0.6. Here k is in the reciprocal axes of the conventional cell."]}, "run_times": {"this_calculation": ["VASP, PBE single point, 2 runs (5 atoms, 49 k-points, spin-polarised, light settings): 17 to 20 s each on 16 vCPUs.", "The learned potential PET-OMat, finite-difference Hessian to precondition DFT's relaxation, 14 runs (5 atoms): 7 to 14 s each on 4 vCPUs (AMD EPYC), summing to 2.3 min.", "VASP, PBE relaxation, 14 runs (5 atoms): from 64 s (50 k-points, 4 steps) to 7.8 min (98 k-points, 12 steps) on 16 vCPUs, summing to 44 min.", "VASP, PBE single point with band energies (5 atoms, 121 k-points, bands at 121 k-points): 73 s on 16 vCPUs (AMD EPYC).", "Together these used 12 vCPU-hours."]}}